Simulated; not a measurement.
{"formula": "Mg8RhBi2", "space_group": "C2/m", "property": "electric field gradients and quadrupole couplings", "method": {"name": "r²SCAN", "program": "dft", "known_error": "In our tests on 74 crystals, 83 quadrupole couplings of various elements lay typically 10% from the measured ones, and within 25% four times in five, though small ones can be far off."}, "notes": ["The gradients are for atoms at rest. Vzz is the tensor's principal value of largest size. A coupling is the size of eQVzz/h, for the isotope's tabulated quadrupole moment Q (Stone, IAEA, INDC(NDS)-0833, 2021, and for Bi arXiv:2503.19488). A site's number counts its element's sites in the structure's order. The gradients are calculated with harder PAW data than usual, which can change the gradients at elements other than Bi by about a tenth.", "Spin–orbit coupling is left out, which can move the gradients at and beside Bi. In our tests it moved some heavy elements' by next to nothing, and Bi's in Bi₂Se₃ by over half."], "caution": "Some of these results are doubtful; see the notes after them.", "values": {"sites": {"Mg1": {"Vzz_1e21_V_per_m2": 1.41, "asymmetry": 0.59, "isotope": "25Mg", "quadrupole_coupling_size_MHz": 6.8, "highest_NQR_line_MHz": 1.92}, "Mg2": {"Vzz_1e21_V_per_m2": -1.59, "asymmetry": 0.96, "isotope": "25Mg", "quadrupole_coupling_size_MHz": 7.66, "highest_NQR_line_MHz": 2.04}, "Mg3": {"Vzz_1e21_V_per_m2": -2.15, "asymmetry": 0.57, "isotope": "25Mg", "quadrupole_coupling_size_MHz": 10.4, "highest_NQR_line_MHz": 2.94}, "Mg4": {"Vzz_1e21_V_per_m2": -0.43, "asymmetry": 0.05, "isotope": "25Mg", "quadrupole_coupling_size_MHz": 2.05, "highest_NQR_line_MHz": 0.613}, "Rh": {"Vzz_1e21_V_per_m2": -4.37, "asymmetry": 0.25}, "Bi": {"Vzz_1e21_V_per_m2": 31.2, "asymmetry": 0.16, "Vzz_axis": "at 81° to its shortest bond (to Mg)", "isotope": "209Bi", "quadrupole_coupling_size_MHz": 318, "highest_NQR_line_MHz": 52.9}}}, "structure": {"cell": {"a": 15.694, "b": 4.527, "c": 7.945, "beta": 116.17}, "sites": [["Mg", "4i", 0.136, 0, 0.3694], ["Mg", "4i", 0.1584, 0, 0.9148], ["Mg", "4i", 0.381, 0, 0.8869], ["Mg", "4i", 0.4935, 0, 0.2805], ["Rh", "2a", 0, 0, 0], ["Bi", "4i", 0.3251, 0, 0.3481]], "relaxed_in": "r²SCAN", "starting_structure": "a calculated one from the Alexandria database"}, "ground_state": {"method": "r²SCAN", "program": "dft", "energy_above_hull_meV_per_atom": 111, "magnetic_order": "none"}, "notes_on_the_results": {"notes": ["By Löwdin's projections, Bi's p orbital along the axis of Vzz holds 1.54 electrons, and the two across it 1.63 each on average. These counts move charge from anions to cations, so they compare only between sites with like neighbours, and to about 0.03 electron. In our tests an imbalance of under 0.2 electron followed the gradient poorly.", "At Mg1, Mg2, Mg3, Mg4 and Rh, a coarser mesh of k-points may change the gradient by up to a quarter, or by 0.04 × 10²¹ V/m² where it is small.", "Where the asymmetry is near 1, Vzz's sign and axis say little."]}, "run_times": {"this_property": ["r²SCAN single point with electric field gradients, 2 runs (11 atoms, 800 eV cutoff): 35 s (384 k-points) and 75 s (768 k-points) on 16 vCPUs (Intel Xeon).", "r²SCAN single point (11 atoms, 384 k-points): 24 s on 16 vCPUs (Intel Xeon).", "Together these used 36 vCPU-minutes."]}}